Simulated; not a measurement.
{"formula": "K2S5", "space_group": "P2_12_12_1", "property": "orbital make-up of the electronic states", "method": {"name": "r²SCAN+rVV10, with Löwdin's projections of the states", "program": "our DFT code", "known_error": "In our tests on 61 crystals, our DFT code and VASP agreed within 0.05 eV on a centre and 1 point on a share nine times in ten, but another choice of orbitals often changes a share by 10 to 60% of itself, and typically moves a centre by 0.1 eV, or by 0.3 for an early metal's d and 0.7 for a metal's p."}, "notes": ["Our DFT code projects the states on free atoms' orbitals, made orthogonal by Löwdin's method, and our own script averages over energy, so counts and shares are approximate.", "A shell's centre is the mean energy of the middle 80% of its filled states, over all its element's atoms, and its marks are the means around their 10% and 90% points. Its count includes its share of the bonds, so a formally empty shell has one too.", "Energies are from the valence-band top, and states are counted down to −17 eV. A shell may have gaps between its marks, so its centre is a mean and needn't be a level. Weight in a distant band can pull a mark far out, and the centre too.", "The shares of the highest filled and the lowest empty state are means over any states that are degenerate with them. Those within 0.3 eV can differ, since a flatter band nearby can outweigh that state.", "The rest of the states lies in shells that aren't named, such as most elements' outer s, or in no orbital, as between the atoms. Most metals' empty p shells aren't projected on, so their neighbours' counts and shares take in part of that weight.", "The remaining notes are on the crystal's structure and ground state.", "The gap in r²SCAN+rVV10 is typically 20 to 30% too narrow, by our tests."], "caution": "The crystal's structure or ground state is in some doubt; see the notes after the results.", "values": {"filled_shells": {"K 3p": {"electrons_per_atom": 6.0, "centre_eV": -13.44, "lower_mark_eV": -13.6, "upper_mark_eV": -13.2}, "S 3p": {"electrons_per_atom": 4.4, "centre_eV": -3.17, "lower_mark_eV": -8.2, "upper_mark_eV": -0.4}}, "shares_within_0.3_eV_of_the_valence_band_top_percent": {"S 3p": 96, "the rest": 4}, "shares_within_0.3_eV_of_the_conduction_band_bottom_percent": {"S 3p": 74, "the rest": 26}, "shares_of_the_highest_filled_state_percent": {"S 3p": 96, "the rest": 4}, "shares_of_the_lowest_empty_state_percent": {"S 3p": 71, "the rest": 29}}, "structure": {"cell": {"a": 6.388, "b": 6.597, "c": 16.879}, "sites": [["K", "4a", 0.0832, 0.2466, 0.1611], ["K", "4a", 0.1148, 0.4155, 0.512], ["S", "4a", 0.0548, 0.7497, 0.159], ["S", "4a", 0.055, 0.6137, 0.801], ["S", "4a", 0.0744, 0.363, 0.8754], ["S", "4a", 0.087, 0.9175, 0.5216], ["S", "4a", 0.2462, 0.838, 0.8488]], "relaxed_in": "r²SCAN+rVV10", "starting_structure": "a calculated one from the Materials Project"}, "ground_state": {"method": "r²SCAN+rVV10", "program": "our DFT code", "energy_above_hull_meV_per_atom": 0, "magnetic_order": "none"}, "notes_on_the_results": {"notes": ["The highest energy at which K 3p holds most of the states is −13.07 eV, with no empty range between that and the next filled states.", "The remaining notes are on the crystal's structure and ground state.", "Only estimates put some other structures of this formula higher, so one may still be lower. They rest partly on a stored DFT result in our DFT code's r²SCAN, shifted by a fit to the scale of our DFT code's r²SCAN+rVV10, and partly on a structure that a learned potential relaxed, and DFT didn't."]}, "run_times": {"this_property": ["Our DFT code, r²SCAN+rVV10 single point with density of states (28 atoms, 48 k-points, 324-point k-mesh for the density of states): 2.2 min on 16 vCPUs (AMD EPYC)."]}}